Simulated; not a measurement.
{"fragment": "Ru(acac)2(CO)2", "formula": "RuC12H14O6", "covered_by": "H*, 15 in the cell, or 8.9 a nm²", "abbreviations": {"acac": "acetylacetonate, C5H7O2"}, "face": "Ru(10-15)", "about": "Part of a network of reactions for the thermal atomic layer deposition of Ru on itself. The slab was cut from the crystal at rev-vdW-DF2's lattice (a = 2.711, c = 4.276 Å), and is 7.2 Å thick, with its lowest 50% of atoms held. It has narrow (0001) terraces, between steps of both close-packed sorts. In rev-vdW-DF2's tests of this slab with Cl, CO and an adatom, a finer k-mesh than the energies' moved an energy of adsorption by up to 0.01 eV (0.6%), a wider cell (where the site was the same) by 0.01 eV (0.6%), and more held layers by 0.13 eV (7.0%), where the percentages are of those energies' mean size.", "method": "Plane-wave PAW DFT in our DFT code. rev-vdW-DF2 made the structures and vibrations, from starts that learned potentials proposed, and r²SCAN+rVV10, optB88-vdW and RPBE are single points on those structures. optB88-vdW is close kin to rev-vdW-DF2, so their agreement shows little. RPBE has no dispersion, so it binds large fragments too weakly, to the slab and to each other. A star marks what is adsorbed. Energies are electronic, with no zero-point energy unless they say so. PET-MAD ran with D3 dispersion. The slab is Ru100, with its lowest 50 atoms held, in a cell of 1.69 nm² by 27.5 Å, with a dipole correction. Its k-mesh is 2×2 shifted for structures and 2×2 shifted for energies, which are extrapolated from a Gaussian smearing of 0.2 eV. Each energy had a search for lower electronic states. rev-vdW-DF2's also tested for a magnet, and the other methods have spin only where it found one. In a bond or a structure the slab's atoms are marked (s) and the layer's (l), and z is from the slab's highest atom under the layer alone. Atoms count as bonded within 1.22 times the sum of their covalent radii plus 0.1 Å, and hollows of different stacking aren't told apart. Wavenumbers are with the slab held still, so by the reduced mass the stretch of a bond to one of its atoms is too low, by up to about half where that atom is much the lighter. The layer is held still too, so the stretch of a heavy atom's bond to one of its light atoms can be several times too low. The layer's copies are spectators, and whatever the equation names is added to them. Every structure has that same count, which stay whole on the slab but are arranged anew, and its energy is taken against the layer alone, as its own search arranged it, which needn't be the lowest way. What is added can squeeze the spectators into the rest of a small cell, which can cost more than on a wide face at this coverage. Only a metal atom that is added, bare or in a complex, may bond to spectators, and not if one of its ligands is their like. Any other bond to one counts as another species, and so as another step. Whether such a layer would form, or last at a process's temperature, isn't tested here.", "the_layer_alone_in_rev-vdW-DF2": {"copies_by_their_bonds": {"H to 2 Ru": 10, "H to 3 Ru": 5}}, "known_errors": ["Against 9 binding energies of H, O and small molecules on Ru, Rh and Ir, derived from measurements, the mean absolute error was 0.33 eV (29% of the mean size) in rev-vdW-DF2, 0.49 (43%) in r²SCAN+rVV10, 0.33 (29%) in optB88-vdW and 0.29 (25%) in RPBE. In rev-vdW-DF2, all of them were too strong. RPBE's error is mostly that of NH₃ and two alkanes, which it binds too weakly or not at all. In rev-vdW-DF2, 7 differences between them of over 0.2 eV (0.61 on average) were 25% off, and 100% had the right sign. So rev-vdW-DF2 missed our pass mark (0.2 eV and 25%, with differences under 50% off and 85% right in sign). Trends between faces are barely tested. No measured case had a halogen, a precursor or a large ligand, or was on Mo or a compound.", "In all 26 whole reactions that were checked against tabulated enthalpies (of metal halides, carbonyls and RuO₄), all four methods put the way from the gaseous precursor to the film too far uphill, by a mean 1.6 to 1.9 eV a molecule (47% to 57% of the mean size). Their spread doesn't show this error, and how it's shared among the steps is unknown.", "That check is of clean faces. Among spectators only two values were checked, water's binding among O on Ru and CO's barrier to burning among O on Rh (with 0.44 of a layer, against the measured 0.5), and the mean absolute error was 0.18 eV (20% of the mean size) in rev-vdW-DF2, 0.33 (37%) in r²SCAN+rVV10, 0.18 (21%) in optB88-vdW and 0.27 (30%) in RPBE. These are too few for a pass.", "A lower arrangement may exist. A fragment that is no step's reactant has seldom had such a start.", "Of 161 random states and tops on covered faces, a search twice as long from another seed found one lower by over 0.1 eV for 29 (18%), by 1.12 eV at most, and only a higher one for 25. It found one for 1 of the 2 that had none.", "In 14 random cases with no spin in the narrower cells, VASP's r²SCAN+rVV10 gave the saddles' heights over their two ends within 0.008 eV of this program's on average (1.0% of their mean size), and 0.04 eV at worst."], "search": "The learned potential PET-MAD relaxed 56 starts, and then 56 changes to the lowest. The starts brought the free molecule down onto the layer or into a hole in it, or took its poses from the clean face, so a lower form may lie behind a barrier. One more had DFT's state on the clean face, held while the spectators settled. Another learned potential relaxed the lowest again. DFT relaxed 7 of the proposed structures. The given state is from one that was taken from the path of a step.", "reaction": "Ru(acac)2(CO)2(g) → Ru(acac)2(CO)2*", "its_energy_eV": {"covered": {"rev-vdW-DF2": -2.57, "r²SCAN+rVV10": -3.25, "optB88-vdW": -2.46, "RPBE": 0.9, "range": "4.15 eV, 181% of their mean size (0.79 eV without RPBE)", "signs": "differ, but only by RPBE's"}, "clean": {"rev-vdW-DF2": -3.62, "r²SCAN+rVV10": -4.27, "optB88-vdW": -3.53, "RPBE": -0.35}}, "rise_from_the_clean_face_eV": {"rev-vdW-DF2": 1.05, "r²SCAN+rVV10": 1.02, "optB88-vdW": 1.07, "RPBE": 1.25, "range": "0.23 eV, 21% of their mean size (0.05 eV without RPBE)", "signs": "agree"}, "entrance": "PET-MAD pressed the molecule through the layer onto the slab and lifted it off in several ways, and DFT relaxed only the highest point of the lowest one or two, with the height of its centre held and springs that keep its bonds from stretching far, which can raise it. A point whose layer then moved by over 0.8 Å is passed over, so the easiest way in may be lower. It lay 3.2 Å from the slab, and at -0.61 eV against the free molecule in rev-vdW-DF2. So no clear barrier over the gas was seen, but the potential may hide one further in.", "in_rev-vdW-DF2": {"bonded": "Ru to 2 Ru; O to 1 Ru (×3); C to 1 Ru (×3)", "bonded_on_the_clean_face": "Ru to 2 Ru; C to 1 Ru (×3); O to 1 Ru (×3); C to 3 Ru", "bonds_to_the_slab_Å": {"Ru1–Ru(s)": [3.01, 3.02], "O7–Ru(s)": [2.21], "C20–Ru(s)": [2.29], "O21–Ru(s)": [2.0], "C22–Ru(s)": [2.26], "C30–Ru(s)": [1.88], "O31–Ru(s)": [2.14]}, "own_bonds_Å": {"C2–C6": 1.49, "Ru1–O7": 2.07, "C6–O7": 1.31, "C6–C8": 1.4, "C8–C10": 1.41, "C10–C11": 1.51, "Ru1–O15": 2.06, "C10–O15": 1.28, "C16–C20": 1.5, "Ru1–O21": 2.13, "C20–O21": 1.38, "C20–C22": 1.44, "C22–C24": 1.44, "C24–C25": 1.5, "Ru1–O29": 2.06, "C24–O29": 1.27, "Ru1–C30": 2.24, "C30–O31": 1.22, "Ru1–C32": 1.85, "C32–O33": 1.16}, "bader_charge_e": -0.64, "bader_charges_e": {"Ru1": 1.22, "C2": 0.01, "C6": 0.67, "O7": -1.09, "C8": -0.03, "C10": 0.75, "C11": 0.02, "O15": -1.06, "C16": 0.04, "C20": 0.44, "O21": -1.04, "C22": -0.12, "C24": 0.78, "C25": 0.01, "O29": -1.07, "C30": 0.61, "O31": -1.13, "C32": 0.99, "O33": -1.1}, "work_function_eV": {"the_layer_alone": 5.58, "with_it": 4.08}, "wavenumbers_cm-1": "43 45 59 64 73 79 86 98 103 109 113 118 154 163 185 201 206 219 220 225 231 250 255 274 277 299 313 329 379 387 404 408 440 442 447 502 519 530 536 546 575 587 600 623 639 660 679 787 793 842 900 916 944 975 993 996 1000 1008 1008 1013 1015 1121 1198 1202 1253 1261 1335 1336 1347 1351 1362 1391 1399 1409 1413 1416 1421 1424 1427 1445 1472 1497 1527 1529 1987 2892 2913 2924 2950 2954 2984 2996 3012 3027 3040 3046 3058 3067 3114", "to_the_nearest_spectators_Å": ["H3–H(l) 2.13", "H4–H(l) 2.33", "H18–H(l) 2.42"], "structure_Å": "Ru1 0.00 0.00 2.22; C2 -4.15 1.22 2.72; H3 -4.67 0.59 1.98; H4 -4.05 2.22 2.25; H5 -4.76 1.29 3.62; C6 -2.80 0.65 3.00; O7 -1.92 0.75 2.04; C8 -2.56 0.04 4.24; H9 -3.40 0.08 4.93; C10 -1.44 -0.66 4.70; C11 -1.48 -1.31 6.06; H12 -1.20 -2.37 5.97; H13 -0.73 -0.84 6.71; H14 -2.46 -1.24 6.53; O15 -0.34 -0.84 4.07; C16 -1.49 -4.04 2.48; H17 -1.12 -5.07 2.49; H18 -2.42 -4.01 1.90; H19 -1.72 -3.73 3.51; C20 -0.47 -3.10 1.90; O21 -0.98 -1.83 1.74; C22 0.93 -3.29 2.12; H23 1.22 -4.26 2.51; C24 1.94 -2.28 2.32; C25 3.34 -2.75 2.59; H26 3.51 -3.78 2.25; H27 4.07 -2.08 2.11; H28 3.52 -2.70 3.68; O29 1.79 -1.02 2.37; C30 1.37 1.17 0.89; O31 2.35 1.68 1.40; C32 0.45 1.55 3.13; O33 0.61 2.49 3.78; Ru(s) 0.40 0.75 -0.67; Ru(s) -0.85 -1.54 -0.24; Ru(s) -2.18 0.93 -0.15; Ru(s) 0.52 -3.79 -0.05; Ru(s) 3.72 2.56 0.00; H(l) -3.73 0.02 0.15; H(l) -4.96 2.47 0.12; H(l) -2.49 -5.43 -0.06"}, "notes": ["Ru(acac)2(CO)2* is bound differently on the clean face (Ru to 2 Ru; C to 1 Ru (×3); O to 1 Ru (×3); C to 3 Ru), so the two faces' values are of unlike states."], "doubts": ["Some of these results are doubtful; see the notes after them."], "notes_on_the_results": {"doubts": ["In rev-vdW-DF2 1 of 5 starts of Ru(acac)2(CO)2* on the clean face didn't stay as they were. The lowest of those became Ru(acac)2(CO)* + CO*, 0.40 eV below the given state, which may be short-lived."]}, "run_times": ["a search for a fragment's layers with the learned potential PET-MAD (140 atoms): 1,670 s on 16 vCPUs (AMD EPYC).", "anneals by molecular dynamics, and relaxations with a learned potential, and not DFT (115 atoms): 128 s on one shared H100.", "relaxations with a learned potential, and not DFT, 2 runs (115 to 148 atoms): 2 to 4 s each on one shared H100.", "rev-vdW-DF2 relaxation of a slab in our DFT code, 11 runs (115 to 148 atoms): 93 to 1,823 s each on 16 vCPUs (AMD EPYC, Intel Xeon).", "rev-vdW-DF2 single point on a slab in our DFT code, with a search for lower electronic states, 7 runs (115 to 148 atoms): 50 to 2,691 s each on 16 vCPUs (AMD EPYC, Intel Xeon).", "a search for a fragment's poses with the learned potential PET-MAD (133 atoms): 3,093 s on 16 vCPUs (AMD EPYC).", "a search for a fragment's poses among spectators with the learned potential PET-MAD (148 atoms): 1,641 s on 16 vCPUs (AMD EPYC).", "a search for spectators' places around a held fragment with the learned potential PET-MAD (148 atoms): 234 s on 16 vCPUs (AMD EPYC).", "r²SCAN+rVV10 single point on a slab in our DFT code, with a search for lower electronic states, 4 runs (115 to 148 atoms): 251 to 634 s each on 16 vCPUs (AMD EPYC, Intel Xeon).", "optB88-vdW single point on a slab in our DFT code, with a search for lower electronic states, 4 runs (115 to 148 atoms): 64 to 311 s each on 16 vCPUs (AMD EPYC, Intel Xeon).", "RPBE single point on a slab in our DFT code, with a search for lower electronic states, 4 runs (115 to 148 atoms): 73 to 207 s each on 16 vCPUs (AMD EPYC, Intel Xeon).", "rev-vdW-DF2 force constants of an adsorbate by finite differences in our DFT code, 6 runs (148 atoms): 1,433 to 2,299 s each on 16 vCPUs (AMD EPYC, Intel Xeon).", "rev-vdW-DF2 relaxation with a molecule's height held in our DFT code, with the learned potential PET-MAD choosing the steps, 2 runs (148 atoms): 725 to 778 s each on 16 vCPUs (AMD EPYC)."]}